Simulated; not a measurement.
{"formula": "Ag2SnTe2S", "space_group": "Cmc2_1", "property": "point defect", "of": {"defect": "S vacancy"}, "method": {"name": "HSE06 supercell at one k-point, with the atoms held where r²SCAN+rVV10 left them after a search in PBEsol, and corrected for its size", "program": "VASP 6.6.1, with our DFT code for the band gap and the permittivities, and pydefect 0.10.1 for the correction", "known_error": "Seven anion vacancies' levels were 0.5 eV from measured ones on average."}, "notes": ["Charges from +2 to −2 were calculated, in a supercell of 48 atoms whose images lie 10.3 Å apart. There, at one mean-value k-point, away from Γ, VASP relaxed twelve defect structures with PBEsol, and then, with r²SCAN+rVV10, the best at each charge that the defect held. A relaxation stops, often at its first step in the second functional, once it is predicted to gain under 4 meV more in the first or 8 meV in the second, and that gain is counted. One that runs out of steps may have up to 50 meV left. The size correction (after Kumagai and Oba) uses a static permittivity of 12.3 to 13.9 by axis, from our DFT code's perturbation theory with r²SCAN. That functional gives this crystal a direct gap of only 0.28 eV, so the permittivity is a rough one, from a coarse k-mesh that avoids the points of high symmetry.", "The remaining notes are on the crystal's structure and ground state.", "r²SCAN+rVV10 puts Cu's and Ag's filled d levels too high, so such a compound's gap is typically 0.6 to 1.1 eV too narrow, and can close."], "caution": "Some of these results are doubtful; see the notes after them.", "values": {"host_band_gap_eV": 0.59, "stable_charges": [0, -1, -2], "transition_levels": [{"charges": "0/-1", "above_valence_band_eV": null, "below_conduction_band_eV": null}, {"charges": "-1/-2", "above_valence_band_eV": null, "below_conduction_band_eV": null}]}, "structure": {"cell": {"a": 13.343, "b": 7.507, "c": 7.085}, "sites": [["Ag", "8b", 0.1448, 0.1743, 0], ["Sn", "4a", 0, 0.3425, 0.4975], ["Te", "8b", 0.1694, 0.1762, 0.6142], ["S", "4a", 0, 0.3503, 0.1368]], "relaxed_in": "r²SCAN+rVV10", "starting_structure": "a calculated one from the Alexandria database"}, "ground_state": {"method": "r²SCAN+rVV10", "program": "our DFT code", "energy_above_hull_meV_per_atom": 72, "magnetic_order": "none"}, "notes_on_the_results": {"notes": ["VASP then ran HSE06 on three of the defect's structures and on the perfect cell, with the atoms held. Those are the states that were stable in r²SCAN or might become so, and the hybrid hasn't tested any other charge. The valence-band top is the perfect cell's highest level, moved by r²SCAN's step from its k-point to the true top, and the gap of 0.6 eV is HSE06's by our DFT code. These values leave out spin–orbit coupling, which narrows the ground state's gap by 0.04 eV.", "A carrier is widely spread in the hybrid. In so small a cell its exchange with itself and the size correction then make its level too deep, so that isn't settled. In our tests such acceptors came out 0.15 to 0.35 eV deeper than measured.", "As the Fermi level rises through the gap, the defect's charge goes from 0 to −1, then −2. (0/−1) isn't settled, and came out 0.14 eV above the valence-band top and 0.45 eV below the conduction-band bottom. (−1/−2) isn't settled, and came out 0.45 eV above the valence-band top and 0.14 eV below the conduction-band bottom. No positive state was found to be stable in the gap.", "Counting from the valence-band top, the study from r²SCAN+rVV10's energies, in the same gap, has (0/−1) not settled; (−1/−2) at 0.21 eV.", "At a charge of 0, its 2 nearest Sn (at first 2.51 to 2.56 Å away) move by 0.3 to 0.5 Å inwards, and its 2 nearest Ag (at first 2.53 Å away) move about 0.6 Å inwards. At a charge of −1, with one unpaired electron and 39% of the atoms' spin on one Sn and two Te, its 2 nearest Sn (at first 2.51 to 2.56 Å away) move by 0.3 to 0.6 Å inwards, and its 2 nearest Ag (at first 2.53 Å away) move about 0.55 Å inwards. At a charge of −2, its 2 nearest Sn (at first 2.51 to 2.56 Å away) move by 0.4 to 0.7 Å inwards, and its 2 nearest Ag (at first 2.53 Å away) move about 0.45 Å inwards.", "At a charge of 0 and −1 a carrier has a wide orbital, which in so small a cell gains up to 0.09 eV too much by exchange with itself, so it may be bound that much less.", "That near the conduction-band bottom, and at so high a charge, (−1/−2) may not lie in the gap at all, given the error of the correction for the cell's size."]}, "run_times": {"this_property": ["Our DFT code, r²SCAN single point, 2 runs (12 atoms): 15 s (36 k-points) and 29 s (120 k-points) on 4 vCPUs (AMD EPYC).", "Our DFT code, r²SCAN single point with band energies (12 atoms, 72 k-points, bands at 85 k-points): 23 s on 16 vCPUs (AMD EPYC).", "Our DFT code, r²SCAN single point with band energies, 2 runs (12 atoms, 72 k-points): 23 s (bands at 4 k-points) and 27 s (bands at 12 k-points) on 4 vCPUs (AMD EPYC).", "Our DFT code, HSE06 single point with band energies, 2 runs (12 atoms, 48 k-points): 3.9 min (bands at 3 k-points) and 4.5 min (bands at 4 k-points) on 16 vCPUs (AMD EPYC).", "Our DFT code, HSE06 single point (12 atoms, 48 k-points): 3.8 min on 16 vCPUs (AMD EPYC).", "Our DFT code, r²SCAN single point with band energies (12 atoms, 64 k-points, bands at 4 k-points): 20 s on 4 vCPUs (AMD EPYC).", "Our DFT code, r²SCAN DFPT permittivity and Born charges with their ground state (12 atoms, 3×3×3 k-mesh): 4.3 min on 16 vCPUs (AMD EPYC).", "Our DFT code, r²SCAN DFPT Γ-point phonons with their ground state (12 atoms, 3×3×3 k-mesh): 34 min on 16 vCPUs (AMD EPYC).", "pydefect, finite-size charge corrections, 13 runs: 2 to 3 s each on 4 vCPUs, summing to 35 s.", "Its runs, timed or not, include those on the perfect crystal, and the semilocal search for the defect's structures."]}}